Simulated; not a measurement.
{"formula": "Sr4N2BrCl", "space_group": "R-3m", "property": "electric field gradients and quadrupole couplings", "method": {"name": "r²SCAN", "program": "dft", "known_error": "In our tests on 74 crystals, 83 quadrupole couplings of various elements lay typically 10% from the measured ones, and within 25% four times in five, though small ones can be far off."}, "notes": ["The gradients are for atoms at rest. Vzz is the tensor's principal value of largest size. A coupling is the size of eQVzz/h, for the isotope's tabulated quadrupole moment Q (Stone, IAEA, INDC(NDS)-0833, 2021). A site's number counts its element's sites in the structure's order.", "The remaining notes are on the crystal's structure and ground state.", "The gap in r²SCAN is typically 20 to 30% too narrow, by our tests."], "caution": "The crystal's structure or ground state is in some doubt; see the notes after the results.", "structure": {"cell": {"a": 3.911, "c": 43.086}, "sites": [["Sr", "6c", 0, 0, 0.1163], ["Sr", "6c", 0, 0, 0.3876], ["N", "6c", 0, 0, 0.248], ["Br", "3a", 0, 0, 0], ["Cl", "3b", 0, 0, 0.5]], "relaxed_in": "r²SCAN", "starting_structure": "a calculated one from the Materials Project"}, "values": {"sites": {"Sr1": {"Vzz_1e21_V_per_m2": 3.24, "asymmetry": 0.0, "isotope": "87Sr", "quadrupole_coupling_size_MHz": 23.9, "highest_NQR_line_MHz": 3.98}, "Sr2": {"Vzz_1e21_V_per_m2": 2.84, "asymmetry": 0.0, "isotope": "87Sr", "quadrupole_coupling_size_MHz": 20.9, "highest_NQR_line_MHz": 3.49}, "N": {"Vzz_1e21_V_per_m2": 1.09, "asymmetry": 0.0, "isotope": "14N", "quadrupole_coupling_size_MHz": 0.537, "highest_NQR_line_MHz": 0.403}, "Br": {"Vzz_1e21_V_per_m2": 7.36, "asymmetry": 0.0, "isotope": "79Br", "quadrupole_coupling_size_MHz": 55.0, "highest_NQR_line_MHz": 27.5}, "Cl": {"Vzz_1e21_V_per_m2": 1.55, "asymmetry": 0.0, "Vzz_axis": "along c", "isotope": "35Cl", "quadrupole_coupling_size_MHz": 3.05, "highest_NQR_line_MHz": 1.53}}}, "ground_state": {"method": "r²SCAN", "program": "dft", "energy_above_hull_meV_per_atom": 0, "magnetic_order": "none"}, "notes_on_the_results": {"notes": ["By Löwdin's projections, Cl's p orbital along the axis of Vzz holds 1.79 electrons, and the two across it 1.83 each on average. These counts move charge from anions to cations, so they compare only between sites with like neighbours, and to about 0.03 electron. In our tests an imbalance of under 0.2 electron followed the gradient poorly.", "The remaining notes are on the crystal's structure and ground state.", "Learned potentials relaxed some other structures of this formula and put them higher, and DFT didn't calculate them, so one may still be lower."]}, "run_times": {"this_property": ["r²SCAN single point with electric field gradients (8 atoms, 200 k-points): 8 s on 4 vCPUs (Intel Xeon).", "r²SCAN single point (8 atoms, 200 k-points): 12 s on 4 vCPUs (Intel Xeon).", "Together these used 80 vCPU-seconds."]}}